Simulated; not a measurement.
{"material": "amorphous Sn₇₄Hf₂₆ oxide", "family": "amorphous oxide semiconductors", "design": {"base": "Sn", "second": "Hf", "second_percent": 26, "third": null, "third_percent": 0, "fourth": null, "fourth_percent": 0}, "nominal_atomic_percent": {"Hf": 8.67, "O": 66.67, "Sn": 24.67}, "method": "The learned potential PET-MAD-S 1.6 cooled 6 melts of about 102 atoms (starting temperature 4000 to 4400 K) at 89 to 96 K/ps, with its pressure corrected to DFT's, to 45% of their starting temperature, and then to 300 K in a few ps. r²SCAN+rVV10 then relaxed each glass's atoms and volume at 0 K. Springs kept the hot anions from pairing. So fast a quench leaves more disorder than a real glass has, and the composition may really crystallise or unmix. VASP then calculated the cells in r²SCAN+rVV10 at one k-point, without spin. A cell counts as relaxed if no force is over 0.15 eV/Å. A learned potential proposes how the ions follow a strain or a field, and directions in which it slides are pinned. That can leave one cell's modulus a fifth too high. The moduli are Voigt's averages, an upper bound. Neighbours are counted within 1.32 times the cation's usual distance to its three nearest anions, and their means are over the cations. The mean bond length averages each kind of bond's median. The formation energy is from the elements' crystals and molecules, whose runs had their own cutoff and k-meshes, with no correction. The electrons' responses are plain r²SCAN's. ε∞ is from our DFT code, by perturbation theory on a 3×3×3 mesh, with the cells as VASP had relaxed them. The ions' part of κ is VASP's, with Born charges from a finite field at one k-point. The spectrum is VASP's, of independent electrons on a 3×3×3 mesh, with the empty bands raised by HSE06's shift. Tauc's line is fitted where α is 30,000 to 200,000 per cm, and no gap is given where it ends well below the cells' lowest transitions. The index is at 633 nm, from our DFT code's ε∞, with that spectrum's dispersion.", "check_against_measurements": {"summary": "Against measurements on dense films and bulk glasses of oxides and oxynitrides, this method's mean error, and its root-mean-square error in a change, were: density 1% low and 5% (45 cases); Young's modulus 18% low and 21% (29 cases); index 1% high and 3% (34 cases); dielectric constant κ 3% low and 37% (76 cases); Tauc gap 13% low and 23% (31 cases, and 1 with no value). Over amorphous materials of all sorts, they were 1% high and 2% for 50 bond lengths, and 1% high and 13% for 53 coordination numbers. No formation energy or thermal conductivity was compared. Those cases had ε∞ from VASP's finite field at one k-point, so the index and κ with our DFT code's ε∞ haven't been compared with measurements.", "properties": {"density": {"bar": "met", "least_change_taken_as_resolved": "12%"}, "Young's modulus": {"bar": "missed, with an error in a change of 21% (23% among films), against a bar of 11% and 64% for predicting no change", "least_change_taken_as_resolved": "26%"}, "refractive index": {"bar": "missed, with an error in a change of 4.1% among films, against a bar of 3.5% and 19% for predicting no change", "least_change_taken_as_resolved": "7%"}, "dielectric constant κ": {"bar": "missed, with an error in a change of 37% (45% among films), against a bar of 15% and 90% for predicting no change", "least_change_taken_as_resolved": "57%"}, "mean bond length": {"bar": "missed, with an error in a change of 2.7% among films, against a bar of 2% and 22% for predicting no change", "least_change_taken_as_resolved": "4%"}, "mean coordination number": {"bar": "missed, with an error in a change of 13% (15% among films), against a bar of 10% and 69% for predicting no change", "least_change_taken_as_resolved": "17%"}}}, "density_g_per_cm3": {"mean": 7.318, "standard_error": 0.036, "cells": 6}, "youngs_modulus_gpa": {"mean": 131.512, "standard_error": 3.759, "cells": 5}, "refractive_index": {"mean": 2.112, "standard_error": 0.008, "cells": 4}, "static_dielectric_constant": {"mean": 15.391, "standard_error": 0.872, "cells": 4}, "tauc_gap_ev": {"mean": 2.978, "standard_error": 0.067, "cells": 4}, "mean_coordination": {"mean": 6.044, "standard_error": 0.029, "cells": 6}, "mean_bond_length_angstrom": {"mean": 2.082, "standard_error": 0.003, "cells": 6}, "formation_energy_ev_per_atom": {"mean": -2.241, "standard_error": 0.006, "cells": 6}, "reuss_lower_bound_on_youngs_modulus_gpa": 114.125, "neighbours": {"Hf": {"O": {"number": 6.491, "median_distance_angstrom": 2.13}}, "O": {"Hf": {"number": 0.847, "median_distance_angstrom": 2.13}, "Sn": {"number": 2.175, "median_distance_angstrom": 2.063}}, "Sn": {"O": {"number": 5.887, "median_distance_angstrom": 2.063}}}, "spectrum": {"note": "Near and below the gap it includes the defect states that so fast a quench leaves.", "photon_energy_ev": [2.0, 2.5, 3.0, 3.5, 4.0, 4.5, 5.0, 5.5, 6.0], "epsilon_2": [0.0, 0.0, 0.018, 0.157, 0.464, 0.763, 1.144, 1.527, 1.871]}, "notes_on_the_results": {"remarks": ["Cell 4 gave no elastic constants. They came out unstable, which this method's noise can cause.", "HSE06's highest filled and lowest empty levels at Γ, which may be a defect's, lie 2.77, 2.97, 2.82, 2.88 eV apart in the cells. It puts the six levels on each side of the gap 1.13 eV further apart, on average, than r²SCAN does.", "Tauc's line is fitted to the cells' mean r²SCAN spectrum of independent electrons, raised by that much, where α is 30,000 to 200,000 cm⁻¹. α first reaches 10,000 cm⁻¹ at 3.45 eV and 100,000 cm⁻¹ at 4.80 eV.", "The cells' own indices are 2.118, 2.089, 2.114, 2.129, and those cells' mean density is 7.286 g/cm³."]}, "run_times": ["r²SCAN response to a field in our DFT code, 4 runs (99 to 102 atoms): 31 to 38 s each on one H100."]}